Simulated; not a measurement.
{"formula": "LiZrSbS4", "space_group": "Imma", "property": "relaxed structure and formation energy", "method": {"name": "r²SCAN", "program": "dft", "known_error": "On compounds other than oxides and halides in our tests, it missed measured formation enthalpies by 0.06 eV per atom and volumes by 1.6% on average. Its competing phases and elements may have used any of our builds. Put on one zero, their energies agreed within 0.13 meV per atom in nine of ten, but about one magnetic run in fifty ended in another state."}, "notes": ["A learned potential took the relaxation's first steps, and DFT finished it. No distortion of lower symmetry was looked for, except any that an order of spins or orbitals brings, so the crystal may be unstable against one.", "The values with spin–orbit coupling rest on a further run, with no atom moved. All the others leave it out.", "The hull is built from a list of measured and predicted phases of these elements, in the same method. Most of those were relaxed by a learned potential and then loosely by DFT, which in a few left the potential's cell as it was.", "In our tests the cohesive energies of 22 transition metals missed by 0.4 eV per atom on average, and a compound carries its elements' errors in proportion.", "A label such as S1 counts that element's sites, in the structure's order.", "Our list of phases has no other structure of this formula, so none was compared."], "caution": "Some of these results are doubtful; see the notes after them.", "structure": {"cell": {"a": 7.527, "b": 7.728, "c": 11.105}, "sites": [["Li", "4e", 0, 0.25, 0.6262], ["Zr", "4c", 0.25, 0.25, 0.25], ["Sb", "4a", 0, 0, 0], ["S", "8h", 0, 0.0192, 0.2435], ["S", "8i", 0.2485, 0.25, 0.4803]], "relaxed_in": "r²SCAN", "before_relaxation": {"source": "a calculated one from the Alexandria database", "space_group": "Imma", "cell": {"a": 7.543, "b": 7.782, "c": 11.165}, "sites": [["Li", "4e", 0, 0.25, 0.6273], ["Zr", "4c", 0.25, 0.25, 0.25], ["Sb", "4a", 0, 0, 0], ["S", "8h", 0, 0.0191, 0.2435], ["S", "8i", 0.2481, 0.25, 0.4804]]}}, "values": {"formation_energy_eV_per_atom": -1.228, "energy_above_hull_meV_per_atom": 7, "cohesive_energy_eV_per_atom": 4.32, "band_gap_eV": 0.6, "gap_is_direct": false, "least_direct_gap_eV": 0.67, "density_g_per_cm3": 3.58, "volume_Å3_per_atom": 23.07, "magnetic_order": "none", "formation_energy_with_spin_orbit_eV_per_atom": -1.223, "band_gap_with_spin_orbit_eV": 0.59, "least_direct_gap_with_spin_orbit_eV": 0.66, "dimensions_of_bonding": 3, "is_polar": false, "nearest_neighbours_Å": {"Li–S": 2.47, "Zr–S": 2.56, "Sb–S": 2.71}, "neighbours": {"Li": "4 S (2 at 2.47 and 2 at 2.53 Å) [LiS₄ tetrahedron, angles 98 to 112°]", "Zr": "6 S (2 at 2.56 and 4 at 2.59 Å) [ZrS₆ octahedron, angles 87 to 93°]", "Sb": "6 S at 2.71 Å [SbS₆ octahedron, angles 83 to 97°]", "S1": "1 Li at 2.53 Å, 2 Zr at 2.59 Å and 1 Sb at 2.71 Å", "S2": "1 Li at 2.47 Å, 1 Zr at 2.56 Å and 2 Sb at 2.71 Å"}, "shortest_distances_of_other_pairs_Å": {"Zr–Zr": 3.76, "Sb–Sb": 3.86, "Zr–Sb": 3.87}, "lowest_mixture_of_other_formulas": [{"formula": "Li2ZrS3", "space_group": "C2/m", "share_of_atoms": 0.429, "formation_energy_eV_per_atom": -1.732, "structure_is_by_analogy": true}, {"formula": "Sb2S3", "space_group": "Pnma", "share_of_atoms": 0.357, "formation_energy_eV_per_atom": -0.304, "structure_is_from": "the Materials Project"}, {"formula": "ZrS2", "space_group": "P-3m1", "share_of_atoms": 0.214, "formation_energy_eV_per_atom": -1.793, "structure_is_from": "the Materials Project"}], "energy_above_that_mixture_meV_per_atom": 7}, "notes_on_the_results": {"notes": ["With a gap as narrow as this crystal's, r²SCAN can put the wrong valley lowest, as it does in Ge.", "Through its 4 S, Li shares corners with 6 Zr and 6 Sb. Through its 6 S, Zr shares edges with 2 Zr and 4 Sb, and corners with 6 Li. Through its 6 S, Sb shares edges with 4 Zr and 2 Sb, and corners with 6 Li.", "The formation energy is relative to bcc Li, ω-Zr (lower in r²SCAN than its usual form), rhombohedral Sb and orthorhombic S₈.", "No moments survive from a start with parallel spins.", "The band gap is indirect, from the zone-boundary point k = (0, 0, 1) to Γ. The least direct gap lies at the zone-boundary point k = (0, 0, 1). Here k is in the reciprocal axes of the conventional cell.", "Without spin–orbit coupling, a narrow gap in r²SCAN of a compound of Sb, Te, Hg or Tl can be too wide as well as too narrow."]}, "run_times": {"relaxation_and_ground_state": ["The learned potential PET-MAD, first guess at the structure, which DFT may not use (14 atoms): 15 s on 4 vCPUs (Intel Xeon).", "r²SCAN single point, 3 runs (14 atoms): from 12 s (48 k-points) to 17 s (3×3×3 k-mesh, spin-polarised) on 4 vCPUs (Intel Xeon), summing to 45 s.", "r²SCAN relaxation (14 atoms, 3×3×3 k-mesh, 6 steps): 21 s on 4 vCPUs (Intel Xeon).", "r²SCAN single point with band energies (14 atoms, 72 k-points, bands at 93 k-points): 14 s on 16 vCPUs (Intel Xeon).", "r²SCAN single point with band energies (14 atoms, 72 k-points, bands at 23 k-points): 23 s on 4 vCPUs (Intel Xeon).", "r²SCAN+SOC single point with band energies (14 atoms, 48 k-points, bands at 11 k-points): 20 s on 16 vCPUs (Intel Xeon).", "Together these used 16 vCPU-minutes."]}}